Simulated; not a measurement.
{"formula": "YFeO3", "space_group": "Pnma", "property": "the optical frequencies, with the atoms that move in each", "method": {"name": "lattice dynamics at Γ, starting from the crystal as relaxed in HSEsol", "program": "our DFT code", "run_in": "HSEsol", "as_run": ["Our DFT code calculated the vibrations at Γ by perturbation theory in HSEsol, for the relaxed crystal, in its magnetic order. The force constants come from a coarser k-mesh than usual, on which soft polar vibrations come out too soft."], "in_general": "The harmonic frequencies at the zone centre of the primitive cell are calculated in the ground state's own method and magnetic order, for a metal or an insulator. They leave out the longitudinal shift, anharmonicity and the rest of the zone, so they can't show that a crystal is stable. Against 15 or more crystals' measurements, r²SCAN's and HSE06's highest frequency was typically 2 or 3% off, more if soft. Our DFT code gives the force constants, or VASP the forces on displaced atoms, from which our own scripts take them. The scripts impose the crystal's symmetry and the acoustic sum rule, and find the modes."}, "notes": ["Our DFT code calculated the vibrations at Γ by perturbation theory in HSEsol, for the relaxed crystal, in its magnetic order. The force constants come from a coarser k-mesh than usual, on which soft polar vibrations come out too soft."], "structure": {"cell": {"a": 5.545, "b": 7.537, "c": 5.23}, "sites": [["Y", "4c", 0.0693, 0.25, 0.481], ["Fe", "4a", 0, 0, 0], ["O", "4c", 0.4598, 0.25, 0.6116], ["O", "8d", 0.1958, 0.5574, 0.6931]], "relaxed_in": "HSEsol", "starting_structure": "a measured one from the Crystallography Open Database"}, "values": {"lowest_optical_vibration_at_Γ_in_cm⁻¹": 100, "highest_vibration_at_Γ_without_the_longitudinal_shift_in_cm⁻¹": 682}, "notes_on_the_results": {"notes": ["Optical vibrations at Γ in cm⁻¹, each with the element that has the largest share of its kinetic energy: 100 (63% Y), 128 (67% Y), 142 (63% Y), 150 (95% Y), 155 (95% Y), 163 (90% Y), 166 (51% Fe), 174 (56% Fe), 175 (46% Fe), 179 (67% Y), 180 (75% Y), 203 (46% Y), 207 (89% Fe), 220 (64% Fe), 220 (95% Y), 243 (61% O), 247 (54% O), 257 (64% Fe), 269 (75% Fe), 270 (79% O), 279 (74% O), 297 (67% Fe), 316 (75% Fe), 316 (73% O), 319 (95% O), 319 (84% Fe), 323 (56% Fe), 332 (90% O), 346 (91% O), 348 (99% O), 358 (85% O), 363 (42% Fe), 366 (97% O), 368 (80% O), 369 (93% O), 377 (62% Fe), 416 (81% O), 428 (100% O), 435 (100% O), 436 (96% O), 437 (99% O), 443 (84% O), 479 (100% O), 499 (95% O), 504 (98% O), 505 (97% O), 506 (100% O), 522 (98% O), 537 (98% O), 538 (97% O), 545 (98% O), 554 (100% O), 555 (83% O), 567 (97% O), 639 (96% O), 655 (100% O), 682 (100% O). In a polar crystal these are the transverse frequencies.", "Each element's frequency in cm⁻¹, if one of its atoms moved in every primitive cell, all in step, with the other atoms held, as a root mean square over sites and directions: Y 202, Fe 275 and O 440. The root mean square of all the frequencies at Γ, with the three acoustic ones as zero, is 373 cm⁻¹."]}, "run_times": {"this_calculation": ["Our DFT code, HSEsol DFPT Γ-point phonons with their ground state (20 atoms, 24 k-points, spin-polarised): 48 min on 32 vCPUs (Intel Xeon)."]}}